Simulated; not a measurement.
{"formula": "La6Ru2Ga", "space_group": "C2/m", "property": "electric field gradients and quadrupole couplings", "method": {"name": "r²SCAN", "program": "our DFT code", "known_error": "In our tests on 74 crystals, 83 quadrupole couplings of various elements lay typically 10% from the measured ones, and within 25% four times in five, though small ones can be far off."}, "notes": ["The gradients are for atoms at rest. Vzz is the tensor's principal value of largest size. A coupling is the size of eQVzz/h, for the isotope's tabulated quadrupole moment Q (Stone, IAEA, INDC(NDS)-0833, 2021). A site's number counts its element's sites in the structure's order.", "At La1, La2, La3 and Ru, a coarser mesh of k-points may change the gradient by up to a quarter, or by 0.04 × 10²¹ V/m² where it is small."], "values": {"sites": {"La1": {"Vzz_1e21_V_per_m2": -12.2, "asymmetry": 0.47, "isotope": "139La", "quadrupole_coupling_size_MHz": 60.9, "highest_NQR_line_MHz": 12.8}, "La2": {"Vzz_1e21_V_per_m2": 17.1, "asymmetry": 0.31, "isotope": "139La", "quadrupole_coupling_size_MHz": 85.2, "highest_NQR_line_MHz": 18.1}, "La3": {"Vzz_1e21_V_per_m2": -4.72, "asymmetry": 0.07, "isotope": "139La", "quadrupole_coupling_size_MHz": 23.5, "highest_NQR_line_MHz": 5.03}, "Ru": {"Vzz_1e21_V_per_m2": 15.3, "asymmetry": 0.2, "isotope": "101Ru", "quadrupole_coupling_size_MHz": 170, "highest_NQR_line_MHz": 50.7}, "Ga": {"Vzz_1e21_V_per_m2": -2.97, "asymmetry": 0.2, "Vzz_axis": "at 14° to its shortest bond (to La)", "isotope": "69Ga", "quadrupole_coupling_size_MHz": 12.3, "highest_NQR_line_MHz": 6.18}}}, "structure": {"cell": {"a": 10.462, "b": 5.287, "c": 9.271, "beta": 98.23}, "sites": [["La", "4i", 0.0633, 0, 0.3428], ["La", "4i", 0.3104, 0, 0.887], ["La", "4i", 0.3785, 0, 0.3376], ["Ru", "4i", 0.2772, 0, 0.6204], ["Ga", "2a", 0, 0, 0]], "relaxed_in": "r²SCAN", "starting_structure": "a calculated one from the Alexandria database"}, "ground_state": {"method": "r²SCAN", "program": "our DFT code", "energy_above_hull_meV_per_atom": 70, "magnetic_order": "none"}, "repeats": [{"of": "a calculation of field gradients", "report": ["Electric field gradients at Ga, by VASP in r²SCAN, for the crystal at rest. Vzz is the tensor's principal value of largest size, in 10²¹ V/m², and η its asymmetry. C_Q is the size of eQVzz/h, for ⁶⁹Ga, which has spin 3/2 and Q = +171 mb. Every atom is held where it was in our DFT code's calculation of the field gradients.", "Ga: Vzz = −2.97 at 14° to its shortest bond (to La) and η = 0.22, so ⁶⁹Ga has C_Q = 12.3 MHz and its NQR line at 6.18 MHz.", "Vzz at other sites: La1 −12.3, La2 +18.4, La3 −4.71, Ru +15.4.", "In our tests in r²SCAN, gradients of over 10²¹ V/m² differed between the two codes by 2.5% in the median, and by 14% or more at one site in ten.", "The number of sites follows from the structure, which the repeat holds, so it isn't checked."]}], "notes_on_the_results": {"notes": ["By Löwdin's projections, Ga's p orbital along the axis of Vzz holds 0.79 electrons, and the two across it 0.78 each on average. These counts move charge from anions to cations, so they compare only between sites with like neighbours, and to about 0.03 electron. In our tests an imbalance of under 0.2 electron followed the gradient poorly."]}, "run_times": {"this_property": ["Our DFT code, r²SCAN single point with electric field gradients, 2 runs (9 atoms): 23 s (720 k-points) and 51 s (1,620 k-points) on 16 vCPUs (AMD EPYC).", "Our DFT code, r²SCAN single point (9 atoms, 384 k-points): 22 s on 16 vCPUs (AMD EPYC).", "Together these used 26 vCPU-minutes."]}}